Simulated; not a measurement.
{"formula": "MnWO4", "space_group": "P2/c", "property": "the optical frequencies, with the atoms that move in each", "method": {"name": "lattice dynamics at Γ, starting from the crystal as relaxed in AM05", "program": "VASP 6.6.1", "run_in": "AM05", "as_run": ["VASP calculated the vibrations at Γ from displacements in AM05, for the relaxed crystal, in its magnetic order."], "in_general": "The harmonic frequencies at the zone centre of the primitive cell are calculated in the ground state's own method and magnetic order, for a metal or an insulator. They leave out the longitudinal shift, anharmonicity and the rest of the zone, so they can't show that a crystal is stable. Against 15 or more crystals' measurements, r²SCAN's and HSE06's highest frequency was typically 2 or 3% off, more if soft. Our DFT code gives the force constants, or VASP the forces on displaced atoms, from which our own scripts take them. The scripts impose the crystal's symmetry and the acoustic sum rule, and find the modes."}, "notes": ["VASP calculated the vibrations at Γ from displacements in AM05, for the relaxed crystal, in its magnetic order."], "values": {"lowest_optical_vibration_at_Γ_in_cm⁻¹": 94, "highest_vibration_at_Γ_without_the_longitudinal_shift_in_cm⁻¹": 790}, "structure": {"cell": {"a": 4.724, "b": 5.721, "c": 4.968, "beta": 91.13}, "sites": [["Mn", "2e", 0, 0.1753, 0.25], ["W", "2f", 0.5, 0.6767, 0.25], ["O", "4g", 0.242, 0.1259, 0.5998], ["O", "4g", 0.2846, 0.393, 0.0631]], "relaxed_in": "AM05", "starting_structure": "a measured one from the Crystallography Open Database"}, "notes_on_the_results": {"notes": ["Optical vibrations at Γ in cm⁻¹, each with the element that has the largest share of its kinetic energy: 94 (82% W), 125 (59% W), 156 (57% Mn), 162 (45% Mn), 174 (81% Mn), 177 (62% O), 183 (54% Mn), 192 (69% Mn), 209 (64% Mn), 241 (86% O), 264 (75% O), 269 (97% O), 277 (39% O), 284 (57% O), 299 (76% O), 308 (96% O), 328 (88% O), 329 (98% O), 357 (91% O), 388 (97% O), 412 (99% O), 435 (97% O), 453 (96% O), 485 (99% O), 520 (99% O), 524 (89% O), 622 (97% O), 630 (95% O), 657 (98% O), 715 (90% O), 736 (92% O), 790 (96% O), 790 (99% O). In a polar crystal these are the transverse frequencies.", "Each element's frequency in cm⁻¹, if one of its atoms moved in every primitive cell, all in step, with the other atoms held, as a root mean square over sites and directions: Mn 197, W 240 and O 482. The root mean square of all the frequencies at Γ, with the three acoustic ones as zero, is 413 cm⁻¹."]}, "run_times": {"this_calculation": ["VASP, AM05 forces in one displaced cell for Γ phonons, 18 runs (24 atoms, 90 k-points, spin-polarised): 12 to 23 min each on 16 vCPUs, summing to 4.7 h."]}}